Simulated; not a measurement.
{"formula": "YAgIn", "space_group": "P-62m", "property": "Bader charges", "method": {"name": "r²SCAN, with Bader's analysis of the density", "program": "our DFT code", "known_error": "In our tests on over 100 crystals, our DFT code's and VASP's mean charges of an element differed by 0.01 e in the median, and by about 0.3 e at most, in perchlorates, where our DFT code's match a calculation with all the electrons."}, "notes": ["Sites are numbered by element in the order of the structure's list, and are given only where an element's atoms differ by 0.05 e or more.", "A Bader charge is not an oxidation state: in a salt it's usually smaller, and in an alloy it also counts how the atoms share the space.", "Our own script averages the atoms' charges, and gives any maximum of the density on a bond between two like atoms of a non-metal or metalloid to those atoms.", "Electrons between the atoms, as in an electride, count as an atom's unless the density has a maximum there."], "values": {"mean_charges_e": {"Y": 1.65, "Ag": -1.23, "In": -0.43}, "charges_of_unlike_sites_e": {"Ag1": -0.93, "Ag2": -1.38}, "mean_basin_volumes_Å3": {"Y": 16.9, "Ag": 26.2, "In": 26.3}}, "structure": {"cell": {"a": 7.805, "c": 3.95}, "sites": [["Y", "3f", 0.4043, 0, 0], ["Ag", "1a", 0, 0, 0], ["Ag", "2d", "1/3", "2/3", 0.5], ["In", "3g", 0.7378, 0, 0.5]], "relaxed_in": "r²SCAN", "starting_structure": "a calculated one from the Open Quantum Materials Database"}, "ground_state": {"method": "r²SCAN", "program": "our DFT code", "energy_above_hull_meV_per_atom": 0, "magnetic_order": "none"}, "run_times": {"this_property": ["Our DFT code, r²SCAN single point with Bader charges (9 atoms, 637 k-points): 31 s on 4 vCPUs (AMD EPYC)."]}}